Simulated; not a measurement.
{"formula": "KPu2F11", "space_group": "Ibam", "property": "magnetic ground state among collinear orders", "method": {"name": "r²SCAN+U (U = 1 eV on Pu)", "program": "dft", "known_error": "Our tests don't give its error for the magnetic order of a compound of Np or Pu, and it can choose the wrong order, or give one to a crystal that really has none."}, "notes": ["The moments are spins alone, and a site's is that within a sphere whose radius is about 0.4 of its atom's shortest bond.", "The values with spin–orbit coupling rest on a further run, with no atom moved and the spins started along c. All the others leave it out. A small change in an actinide's spin doesn't show that the coupling matters little.", "The moments on plutonium are the spins alone, without the orbital moment, which opposes the spin and is usually as large or larger. The real moments on plutonium, and their order, may be quite different, or they may vanish."], "caution": "Some of these results are doubtful; see the notes after them.", "structure": {"cell": {"a": 9.658, "b": 9.756, "c": 11.67}, "sites": [["K", "4a", 0, 0, 0.25], ["Pu", "8j", 0.1617, 0.3371, 0], ["F", "4d", 0.5, 0, 0], ["F", "8j", 0.1882, 0.691, 0], ["F", "16k", 0.0617, 0.2284, 0.1244], ["F", "16k", 0.23, 0.0616, 0.3761]], "relaxed_in": "r²SCAN+U (U = 1 eV on Pu)", "starting_structure": "a calculated one from the Alexandria database"}, "values": {"magnetic_order": "antiferromagnetic", "kind_of_order_is_decided_in_this_method": true, "net_moment_μB_per_formula_unit": 0.0, "site_moments_μB": {"Pu": [2.65, -2.65]}, "with_spin_orbit": {"sizes_of_spin_moments_μB": {"Pu": 2.49}}, "without_it_on_the_same_k_points": {"sizes_of_spin_moments_μB": {"Pu": 2.65}}, "list_of_orders": [{"order": "the ground state's order (spins opposed in all of the Pu–Pu pairs at 4.46 Å, half at 5.14 Å and all at 6.31 Å)", "energy_meV_per_magnetic_atom": -2.2}, {"order": "spins opposed in all of the Pu–Pu pairs at 4.46 Å, half at 5.14 Å and half at 6.31 Å", "energy_meV_per_magnetic_atom": -2.1}, {"order": "spins opposed in all of the Pu–Pu pairs at 4.46 Å, half at 5.14 Å and none at 6.31 Å", "energy_meV_per_magnetic_atom": -2.1}, {"order": "spins opposed in half of the Pu–Pu pairs at 4.46 Å, half at 5.14 Å and half at 6.31 Å", "energy_meV_per_magnetic_atom": -1.1}, {"order": "parallel spins", "energy_meV_per_magnetic_atom": 0}]}, "ground_state": {"method": "r²SCAN+U", "program": "dft", "energy_above_hull_meV_per_atom": 0}, "notes_on_the_results": {"notes": ["By their coarse meshes of k-points, the list's energies can be several meV off.", "Spins are opposed in all of the Pu–Pu pairs at 4.46 Å and in all at 5.12 Å. The spins form alternating (010) layers, 1.7 to 3.2 Å apart. The pairs that F bridges at over 140° are Pu–F–Pu at 4.46 Å (180°), all opposed.", "This is the lowest state found from nine collinear starts. The list's distances and energies, per Pu, are from rougher runs with fewer k-points, on the structure relaxed from parallel spins. With the two compared states relaxed and with the full k-points, this state lies 2.1 meV per Pu below parallel spins. The list leaves out further states, from 0.0 up.", "The electrons with a U may settle in several states, and this is the lowest that a search found in this cell. An order of f orbitals can distort a crystal far more here than it really does. A run that starts from free atoms' orbitals, with high parallel spins, ends instead in another insulating state. That lies 24 meV per atom above the lowest state that a search of the orbitals finds, with both on a starting guess that a learned potential had relaxed and DFT hadn't."]}}